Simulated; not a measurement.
{"material": "amorphous Si₁₁Sb₇Te₅₅Se₂₇", "family": "selector and phase-change alloys", "design": {"base": "Te", "second": "Si", "second_percent": 11, "third": "Se", "third_percent": 27, "fourth": "Sb", "fourth_percent": 7}, "nominal_atomic_percent": {"Sb": 7.0, "Se": 27.0, "Si": 11.0, "Te": 55.0}, "method": "One cell of this glass, which learned potentials quenched from the melt and DFT then relaxed. One cell's values scatter about the glass's. The melts were cooled under a load, which was chosen to bring six trial glasses near their measured densities. So fast a quench leaves more disorder than a real glass has, and the composition may really crystallise or unmix. VASP then calculated the cells in r²SCAN+rVV10 at one k-point, without spin. A cell counts as relaxed if no force is over 0.15 eV/Å. A learned potential proposes how the ions follow a strain or a field, and directions in which it slides are pinned. That can leave one cell's modulus a fifth too high. The moduli are Voigt's averages, an upper bound. Neighbours are counted within 0.4 Å of the sum of their covalent radii but not across four-membered rings, and their means are over the atoms. The mean bond length averages each kind of bond's median. The formation energy is from the elements' crystals and molecules, whose runs had their own cutoff and k-meshes, with no correction. The electrons' responses are plain r²SCAN's. The spectrum is of independent electrons on a finer mesh, with the empty bands raised by HSE06's shift. Tauc's line is fitted where α is 100,000 to 400,000 per cm. The index is at 1550 nm, from that spectrum alone. The index leaves out the defects' absorption, below the Tauc gap or under 0.25 eV in r²SCAN. A nearly gapless cell's index can be a fifth from the others'.", "check_against_measurements": {"summary": "Against measurements on chalcogenide films and glasses, this method's mean error, and its root-mean-square error in a change, were: density 3% low and 4% (32 cases, and 1 with no value); Young's modulus 14% low and 20% (32 cases); index 7% high and 11% (18 cases); dielectric constant κ 4% high and 24% (8 cases, and 2 with no value); Tauc gap 22% low and 29% (27 cases). Over amorphous materials of all sorts, they were 1% high and 2% for 50 bond lengths, and 1% high and 13% for 53 coordination numbers. Between like materials the Tauc gap did no better than predicting no change. There were too few cases to judge dielectric constant κ. No formation energy or thermal conductivity was compared.", "properties": {"density": {"bar": "met", "least_change_taken_as_resolved": "10%"}, "Young's modulus": {"bar": "missed, with an error in a change of 20%, against a bar of 13% and 44% for predicting no change", "least_change_taken_as_resolved": "22%"}, "refractive index": {"bar": "missed, with an error in a change of 11%, against a bar of 3.5% and 22% for predicting no change", "least_change_taken_as_resolved": "13%"}, "mean bond length": {"bar": "missed, with an error in a change of 2.7% among films, against a bar of 2% and 22% for predicting no change", "least_change_taken_as_resolved": "4%"}, "mean coordination number": {"bar": "missed, with an error in a change of 13% (15% among films), against a bar of 10% and 69% for predicting no change", "least_change_taken_as_resolved": "17%"}}, "failed": {"Tauc gap, between like materials": "an error in a change of 29%, against a bar of 9% and 24% for predicting no change"}}, "caution": "Some of these results are doubtful; see the notes after them.", "atoms_in_the_cell": {"Sb": 8, "Se": 27, "Si": 11, "Te": 56}, "density_g_per_cm3": 5.076, "youngs_modulus_gpa": 18.939, "mean_coordination": 2.451, "mean_bond_length_angstrom": 2.636, "formation_energy_ev_per_atom": -0.064, "bulk_modulus_gpa": 15.386, "shear_modulus_gpa": 7.313, "failures": [], "structure_from_the_learned_potential": {"cubic_cell_side_angstrom": 15.014, "positions_angstrom": {"Sb": [[10.836, 2.098, 7.757], [10.62, 9.926, 0.943], [13.135, 1.634, 4.177], [2.998, 9.614, 5.16], [11.411, 13.139, 3.04], [11.084, 8.49, 11.557], [0.446, 9.825, 11.282], [13.262, 5.394, 5.934]], "Se": [[9.887, 14.144, 0.065], [1.158, 13.01, 10.17], [2.726, 11.79, 6.564], [12.914, 8.185, 4.904], [0.984, 8.589, 6.459], [8.865, 8.783, 12.974], [13.812, 9.574, 9.274], [12.206, 4.927, 3.251], [4.784, 10.765, 1.25], [2.66, 9.308, 9.748], [13.28, 6.414, 8.521], [10.712, 5.208, 6.382], [11.155, 3.8, 9.848], [0.7, 5.319, 14.962], [4.865, 14.852, 6.365], [4.106, 10.108, 12.923], [13.112, 7.778, 1.026], [0.784, 10.412, 3.322], [5.874, 11.721, 4.475], [6.428, 14.245, 1.569], [1.515, 8.698, 0.066], [10.099, 8.166, 2.896], [12.675, 11.222, 1.84], [14.929, 7.297, 11.885], [7.213, 12.061, 13.647], [0.904, 6.675, 3.355], [3.247, 13.715, 3.283]], "Si": [[12.114, 7.135, 2.972], [5.097, 12.635, 2.517], [11.175, 5.669, 8.569], [0.289, 7.164, 1.235], [8.9, 6.502, 13.248], [5.015, 11.758, 14.214], [4.135, 10.719, 10.693], [4.133, 12.995, 5.293], [8.061, 12.96, 0.583], [1.462, 6.968, 13.543], [0.117, 8.606, 4.377]], "Te": [[0.561, 2.976, 3.44], [3.239, 5.29, 6.38], [3.507, 13.79, 14.226], [14.802, 1.943, 10.526], [5.959, 2.041, 9.446], [8.998, 14.796, 10.828], [8.672, 11.37, 2.441], [7.193, 5.487, 11.584], [11.551, 0.167, 9.803], [3.764, 13.118, 9.94], [9.297, 7.229, 9.284], [13.792, 3.286, 12.657], [5.339, 4.262, 13.343], [2.295, 2.447, 14.008], [12.906, 11.977, 9.425], [8.602, 5.352, 0.443], [1.655, 5.715, 8.576], [11.26, 5.867, 12.782], [6.958, 2.005, 4.121], [6.741, 11.279, 7.679], [5.246, 2.568, 1.992], [12.792, 10.255, 13.234], [3.677, 6.658, 12.386], [9.169, 3.629, 3.634], [4.462, 6.826, 1.324], [5.538, 0.113, 11.885], [3.318, 2.013, 8.678], [9.99, 0.415, 5.185], [6.583, 10.281, 10.219], [11.957, 1.309, 13.273], [6.898, 7.89, 5.856], [7.025, 1.803, 13.57], [6.813, 5.138, 5.464], [7.095, 7.144, 1.92], [9.506, 1.615, 1.622], [0.44, 0.98, 0.82], [13.58, 2.346, 6.94], [3.159, 4.406, 10.468], [11.324, 11.438, 5.387], [14.156, 14.041, 3.859], [6.63, 14.097, 8.204], [2.28, 2.599, 5.673], [8.699, 2.662, 11.49], [13.583, 12.938, 6.678], [0.518, 14.602, 8.244], [3.714, 4.632, 2.873], [1.998, 0.779, 11.936], [12.156, 2.073, 0.938], [4.562, 8.067, 7.283], [10.258, 9.274, 7.666], [1.259, 12.165, 14.639], [7.564, 4.094, 7.88], [9.395, 13.137, 6.552], [10.997, 12.3, 12.72], [10.222, 11.158, 10.019], [14.442, 14.148, 14.036]]}}, "structure_relaxed_by_dft": {"cubic_cell_side_angstrom": 15.118, "positions_angstrom": {"Sb": [[10.61, 2.175, 7.344], [10.941, 9.716, 1.037], [13.355, 1.597, 4.241], [3.213, 9.419, 5.392], [11.779, 13.067, 3.057], [10.787, 9.033, 11.783], [0.345, 9.937, 11.443], [13.293, 5.488, 6.155]], "Se": [[10.051, 13.986, 14.826], [1.051, 13.236, 10.194], [3.085, 11.697, 6.694], [13.1, 8.348, 4.911], [1.029, 8.621, 6.574], [8.679, 8.899, 13.429], [13.627, 9.618, 9.605], [12.38, 4.923, 3.469], [4.785, 10.881, 1.216], [2.441, 9.47, 9.838], [13.219, 6.348, 8.869], [10.716, 5.484, 6.486], [11.032, 3.656, 9.801], [0.847, 5.433, 0.017], [5.228, 14.768, 6.415], [3.919, 10.252, 13.057], [13.205, 7.593, 1.064], [1.001, 10.469, 3.41], [6.081, 11.549, 4.435], [6.768, 14.182, 1.576], [1.477, 8.848, 0.168], [10.212, 8.074, 3.061], [12.994, 11.029, 2.057], [15.012, 7.426, 12.081], [7.161, 12.08, 13.571], [0.959, 6.737, 3.461], [3.62, 13.842, 3.443]], "Si": [[12.263, 7.117, 3.113], [5.355, 12.645, 2.555], [11.087, 5.679, 8.762], [0.348, 7.233, 1.343], [9.003, 6.641, 13.437], [4.993, 11.865, 14.282], [3.982, 10.81, 10.805], [4.46, 12.886, 5.377], [8.182, 12.803, 0.384], [1.475, 7.137, 13.716], [0.232, 8.708, 4.458]], "Te": [[0.723, 2.902, 3.604], [3.19, 5.054, 6.662], [3.644, 14.029, 14.313], [14.771, 1.809, 10.55], [5.891, 1.958, 9.551], [9.205, 15.076, 10.87], [8.89, 11.279, 2.243], [7.304, 5.646, 11.707], [11.37, 0.051, 9.193], [3.733, 13.218, 10.06], [9.187, 7.215, 9.421], [14.104, 3.723, 12.351], [5.472, 4.384, 13.437], [2.366, 2.639, 13.883], [12.809, 12.072, 9.628], [8.67, 5.349, 0.447], [1.474, 5.594, 8.751], [11.402, 6.414, 12.726], [7.015, 1.911, 3.894], [6.902, 11.218, 7.966], [5.196, 2.533, 1.884], [12.55, 10.664, 13.45], [3.666, 6.793, 12.482], [9.179, 3.603, 3.452], [4.565, 6.821, 1.316], [5.477, 0.177, 12.185], [3.167, 1.803, 9.088], [10.069, 0.441, 4.889], [6.395, 10.199, 10.459], [11.873, 2.643, 13.538], [6.803, 7.582, 5.908], [7.062, 1.926, 13.687], [6.651, 4.844, 5.44], [7.197, 7.244, 1.835], [9.827, 1.792, 1.38], [0.666, 1.291, 0.74], [13.506, 2.479, 6.968], [3.075, 4.508, 10.736], [11.259, 11.56, 5.396], [14.392, 14.061, 4.148], [6.602, 14.134, 8.551], [2.335, 2.422, 5.884], [8.819, 2.82, 11.484], [13.628, 13.004, 6.896], [0.677, 14.61, 8.059], [3.852, 4.677, 2.924], [1.935, 0.668, 11.957], [12.608, 1.92, 1.083], [4.616, 7.934, 7.536], [10.282, 9.06, 7.564], [1.175, 12.494, 14.762], [7.621, 3.713, 7.789], [9.275, 13.336, 6.242], [10.935, 12.867, 12.641], [9.844, 11.311, 8.962], [14.861, 14.578, 13.843]]}}, "notes_on_the_results": {"known_limit": "A later test found that the cells of amorphous Si₁₁Sb₇Te₅₅Se₂₇ have partly unmixed. On average, Te is 80% of the atoms in a cell's richer half and 33% in the other, where a random mix would give about 63% and 47%. The means over the cells may therefore depend on their size, and needn't be a uniform film's. "}, "run_times": ["melt and quench on a learned NEP in LAMMPS, and an anneal on PET-MAD-S 1.6, 6 runs (98 to 102 atoms): 810 to 1,083 s each on 4 vCPUs (AMD EPYC).", "r²SCAN+rVV10 relaxation in VASP, 6 runs (98 to 102 atoms): 749 to 3,822 s each on 16 vCPUs (AMD EPYC).", "a step, with no result, 4 runs: 70 to 165 s each on 16 vCPUs (AMD EPYC, Intel Xeon).", "r²SCAN+rVV10 elastic constants in VASP, 6 runs (98 to 102 atoms): 1,381 to 1,840 s each on 16 vCPUs (AMD EPYC, Intel Xeon).", "HSE06 levels in VASP, 4 runs (98 to 102 atoms): 209 to 308 s each on 16 vCPUs (AMD EPYC, Intel Xeon).", "r²SCAN optical spectrum in VASP, 4 runs (98 to 102 atoms): 484 to 913 s each on 16 vCPUs (AMD EPYC, Intel Xeon)."]}